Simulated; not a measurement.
{"formula": "PtSi3P2", "space_group": "P1", "property": "point defect", "of": {"defect": "Ge on P's site", "site": ["P", "1a", 0.4431, 0.682, 0.3273]}, "method": {"name": "HSE06 supercell at one k-point, with the atoms held where r²SCAN left them after a search in PBEsol, and corrected for its size", "program": "VASP 6.6.1, with our DFT code for the band gap and the permittivities, and pydefect 0.10.1 for the correction"}, "notes": ["This method can miss carriers that trap themselves on low-spin Co in its oxides, so it may miss one on Pt here, and a shallow level may in truth be deep.", "Only the nearest neighbours are listed, so longer bonds may be left out.", "A shallow level's depth isn't the hybrid's own, since the model takes its mass and permittivity from the study in r²SCAN."], "caution": "Some of these results are doubtful; see the notes after them.", "structure": {"cell": {"a": 4.868, "b": 5.502, "c": 8.104, "alpha": 91.51, "beta": 93.48, "gamma": 108.03}, "sites": [["Pt", "1a", 0, 0, 0], ["Pt", "1a", 0.1471, 0.283, 0.442], ["Si", "1a", 0.2045, 0.7375, 0.8379], ["Si", "1a", 0.3245, 0.0389, 0.2457], ["Si", "1a", 0.5012, 0.3092, 0.6743], ["Si", "1a", 0.7083, 0.6155, 0.1107], ["Si", "1a", 0.8134, 0.2471, 0.1961], ["Si", "1a", 0.8156, 0.8932, 0.5152], ["P", "1a", 0.339, 0.403, 0.9203], ["P", "1a", 0.4431, 0.682, 0.3273], ["P", "1a", 0.6423, 0.9778, 0.7593], ["P", "1a", 0.9427, 0.5554, 0.6046]], "relaxed_in": "r²SCAN", "starting_structure": "a calculated one from the Materials Project"}, "values": {"host_band_gap_eV": 1.02, "stable_charges": [0, -1], "transition_levels": [{"charges": "0/-1", "above_valence_band_eV": 0.01, "below_conduction_band_eV": 1.0, "kind": "shallow acceptor"}]}, "ground_state": {"method": "r²SCAN", "program": "our DFT code", "energy_above_hull_meV_per_atom": 0, "magnetic_order": "none"}, "notes_on_the_results": {"notes": ["Charges from +1 to −1 were calculated, in a supercell of 48 atoms whose images lie 9.7 Å apart. There, at one mean-value k-point, away from Γ, VASP relaxed ten defect structures with PBEsol, and then, with r²SCAN, the best at each charge that the defect held. A relaxation stops, often at its first step in the second functional, once it is predicted to gain under 4 meV more in the first or 8 meV in the second, and that gain is counted. One that runs out of steps may have up to 50 meV left. The size correction (after Kumagai and Oba) uses a static permittivity of 17.3 to 18.7 by axis. Of three sites it is on the one that is lowest at a charge of −1, by 0.14 and 0.27 eV in PBEsol. Its other charges were started only there, and on another site its levels may differ. Of the four sites that P has, only three were calculated.", "VASP then ran HSE06 on two of the defect's structures and on the perfect cell, with the atoms held. Those are the states that were stable in r²SCAN or might become so, and the hybrid hasn't tested any other charge. The valence-band top is the perfect cell's highest level, moved by r²SCAN's step from its k-point to the true top, and the gap of 1.0 eV is HSE06's by our DFT code. These values leave out spin–orbit coupling, which narrows the ground state's gap by 0.02 eV.", "As the Fermi level rises through the gap, the defect's charge goes from 0 to −1. (0/−1) is shallow: no deeper state of its hole was found, and a hydrogen-like model with a calculated band mass of 0.35 free-electron masses binds it by roughly 0.014 eV. No positive state was found to be stable in the gap.", "Counting from the valence-band top, the study from r²SCAN's energies, in the same gap, has (0/−1) shallow, about 0.014 eV from the valence-band top by a hydrogen-like model.", "At a charge of −1, it has 3 Si at 2.35 to 2.40 Å and 1 Pt at 2.50 Å, where P had 3 Si at 2.29 to 2.33 Å and 1 Pt at 2.46 Å.", "In HSE06 some of the charge is in a band at a charge of 0, so that state is left out.", "These further numbers aren't settled. A state at a charge of 0 isn't counted, since some of the charge is in a band. If it is counted, then by HSE06's own states, at 0 and −1, (0/−1) lies 0.00 eV above the valence-band top. The energy of so spread a hole depends on the cell. At its one k-point, the perfect crystal's highest filled level lies 0.43 eV below the valence-band top, and the hole gains up to 0.16 eV by exchange with itself.", "The remaining notes are on the crystal's structure and ground state.", "At its size, the gap in r²SCAN is typically 20 to 40% too narrow, by our tests, and can be under half the real one."], "on_the_method": {"known_error": "Only two deep acceptors' levels were checked, which were 0.06 and 0.13 eV deeper than measured."}}, "run_times": {"this_property": ["Our DFT code, r²SCAN single point (12 atoms, 48 k-points): 16 s on 4 vCPUs (AMD EPYC).", "Our DFT code, HSE06 single point with band energies (12 atoms, 80 k-points, bands at 7 k-points): 3.8 min on 16 vCPUs (AMD EPYC).", "Our DFT code, r²SCAN single point with band energies (12 atoms, 96 k-points, bands at 4 k-points): 19 s on 4 vCPUs (AMD EPYC).", "Our DFT code, r²SCAN DFPT Γ-point phonons, permittivity and Born charges with their ground state (12 atoms, 120 k-points, further k-points of its own for the field's response): 2.0 min on 16 vCPUs (AMD EPYC).", "pydefect, finite-size charge corrections, 10 runs: 2 to 3 s each on 4 vCPUs (AMD EPYC), summing to 23 s.", "Its runs, timed or not, include those on the perfect crystal, and the semilocal search for the defect's structures."]}}